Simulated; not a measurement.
{"material": "Y(0001) on LaAlO₃(10−10) (rhombohedral perovskite structure)", "family": "metal films on ceramics with which they would react", "design": {"metal": "Y(0001)", "substrate": "LaAlO3(10-10)"}, "interface": "Y(0001) on LaAlO₃(10−10) (rhombohedral perovskite structure)", "metal_structure": "hcp", "model": "A clean film on a clean face, at 0 K. It is strained to a common cell with at least six of its atoms to a layer, and never to a smaller one or a multiple of that, even where the two lattices match, so it usually meets the face at many different sites. The work of adhesion is the work to part them, or twice the metal's surface energy if that is less. The contact angle follows from it by the Young–Dupré equation.", "method": "r²SCAN+rVV10 with PAW at 450 eV, in the DFT code. The learned potential PET-MAD searched for the face's reconstruction and the film's placing, and DFT relaxed the lowest that it found, with the ceramic's lower half held and the film's outer layers rigid. There is no dipole correction. Each material's crystal and surface energy, and an insulator's band edges, were calculated once beforehand, and aren't among this design's timed runs.", "check_against_measurements": {"summary": "This method failed its check. On 45 pairs that would react, changes in the work of adhesion were 1.3 J/m² from those of liquid drops, mostly read at second hand, where 0.45 was allowed and predicting none gives 0.94. Under half of the large changes had the right sign. The drops' works were divided by 0.78, for temperature. A real drop lies on the products of its reaction, while this film lies on the unreacted crystal. The angle was not scored, and the height and any barrier are unchecked.", "properties": {}}, "warnings": ["A barrier below about 1 eV may be no barrier at all, since r²SCAN's Fermi level stops near its own conduction edge, which lies up to 0.8 eV below HSE06's."], "work_of_adhesion_J_per_m2": 1.76, "work_to_part_J_per_m2": 1.76, "work_to_part_before_sides_relax_J_per_m2": 3.2, "work_to_part_by_PET_MAD_J_per_m2": 1.5, "given_back_as_sides_relax_J_per_m2": {"film": 0.26, "ceramic": 1.18}, "contact_angle_degrees": 63, "metal_surface_energy_J_per_m2": 1.21, "ceramic_surface_energy_mean_of_both_faces_J_per_m2": 1.86, "first_layer_above_highest_ceramic_atom_angstrom": 1.17, "first_layer_to_nearest_ceramic_atom": {"Y–O": {"least_angstrom": 2.22, "mean_angstrom": 2.51, "film_atoms": 12, "film_atoms_near_the_least": 10, "near_means_within_angstrom": 0.35}, "Y–La": {"least_angstrom": 3.29, "mean_angstrom": 3.53, "film_atoms": 12, "film_atoms_near_the_least": 6, "near_means_within_angstrom": 0.35}, "Y–Al": {"least_angstrom": 3.02, "mean_angstrom": 3.27, "film_atoms": 12, "film_atoms_near_the_least": 10, "near_means_within_angstrom": 0.35}}, "in_the_top_angstrom_of_a_cell_of_the_bare_face": "2 O and 2 La", "area_angstrom2": 140.0, "film_principal_strains": [0.0296, -0.0267], "angle_as_laid_between_film_shortest_in_plane_bond_and_face_shortest_repeat_degrees": 0.0, "k_mesh": [3, 2, 1], "electron_barrier_with_HSE06_edges_eV": 0.94, "ceramic_HSE06_gap_on_its_mesh_eV": 5.29, "barrier_range_over_the_middle_atoms_eV": 0.45, "barrier_definition": "The bulk's HSE06 conduction edge, lined up on the electrostatic potential at the slab's middle atoms, less the slab's r²SCAN+rVV10 Fermi level. The range is the span of those atoms' line-ups. That span is between single sites of a thin, relaxed slab, and isn't the mean's error. In 173 test designs the innermost atoms alone moved the mean by at most about 0.25 eV.", "bulk_HSE06_and_r2SCAN_edges_seconds_on_16_CPUs": 36, "crystals": ["LaAlO₃ is indexed in R-3c, with a = 5.353 Å, c = 13.077 Å, as DFT relaxed it. It started from the Crystallography Open Database's entry 1521190, which PET-MAD relaxed first."], "structure_relaxed_by_PET_MAD": {"cell_angstrom": [[-4.056, 9.908, 0.0], [-12.102, -4.954, 0.0], [0.0, 0.0, 30.79]], "elements": ["O", "O", "O", "O", "O", "O", "La", "La", "La", "La", "Al", "Al", "Al", "Al", "O", "O", "O", "O", "O", "O", "O", "O", "O", "O", "O", "O", "La", "La", "La", "La", "Al", "Al", "Al", "Al", "O", "O", "O", "O", "O", "O", "O", "O", "O", "O", "O", "O", "La", "La", "La", "La", "Al", "Al", "Al", "Al", "O", "O", "O", "O", "O", "O", "O", "O", "O", "O", "O", "O", "La", "La", "La", "La", "Al", "Al", "Al", "Al", "O", "O", "O", "O", "O", "O", "O", "O", "O", "O", "O", "O", "La", "La", "La", "La", "Al", "Al", "Al", "Al", "O", "O", "O", "O", "O", "O", "O", "O", "O", "O", "O", "O", "La", "La", "La", "La", "Al", "Al", "Al", "Al", "O", "O", "O", "O", "O", "O", "Y", "Y", "Y", "Y", "Y", "Y", "Y", "Y", "Y", "Y", "Y", "Y", "Y", "Y", "Y", "Y", "Y", "Y", "Y", "Y", "Y", "Y", "Y", "Y", "Y", "Y", "Y", "Y", "Y", "Y", "Y", "Y", "Y", "Y", "Y", "Y", "Y", "Y", "Y", "Y", "Y", "Y", "Y", "Y", "Y", "Y", "Y", "Y"], "positions_angstrom": [[-9.143, -3.412, 5.501], [-11.171, 1.542, 5.501], [-4.887, 3.45, 5.5], [-6.915, 8.405, 5.5], [-2.165, 1.704, 6.619], [-4.193, 6.659, 6.619], [-11.232, 6.929, 6.414], [-9.204, 1.975, 6.414], [-1.154, -0.43, 6.414], [-3.182, 4.524, 6.414], [-4.099, -1.662, 6.667], [-6.127, 3.293, 6.667], [-14.195, 5.744, 6.666], [-12.167, 0.79, 6.666], [-8.427, -0.256, 6.62], [-10.455, 4.698, 6.62], [-12.676, -0.862, 6.94], [-14.704, 4.093, 6.94], [-5.618, -0.837, 6.94], [-7.646, 4.117, 6.94], [-6.52, 1.701, 7.312], [-8.548, 6.655, 7.312], [-11.534, -3.302, 7.31], [-13.562, 1.652, 7.31], [-11.018, 1.032, 8.05], [-13.046, 5.987, 8.05], [-4.028, 1.285, 8.011], [-6.056, 6.24, 8.011], [-10.05, -1.262, 8.011], [-12.078, 3.692, 8.011], [-1.026, 2.49, 7.869], [-3.054, 7.444, 7.869], [-7.066, -0.016, 7.87], [-9.094, 4.938, 7.87], [-3.108, -1.03, 8.05], [-5.136, 3.924, 8.05], [-7.554, -1.738, 8.636], [-9.582, 3.216, 8.636], [-2.582, 3.373, 8.636], [-4.61, 8.328, 8.636], [-1.46, 0.888, 8.992], [-3.488, 5.842, 8.992], [-8.498, 0.82, 8.993], [-10.526, 5.774, 8.993], [-5.961, 0.223, 9.473], [-7.989, 5.178, 9.473], [-11.146, -4.558, 9.594], [-13.174, 0.396, 9.594], [-9.148, 7.82, 9.595], [-7.12, 2.866, 9.595], [-12.11, 6.608, 9.596], [-10.082, 1.654, 9.596], [-2.006, -0.817, 9.596], [-4.034, 4.137, 9.596], [-12.173, -1.861, 9.473], [-14.201, 3.093, 9.473], [-4.518, 2.408, 10.194], [-6.546, 7.362, 10.194], [-9.612, -2.408, 10.194], [-11.64, 2.546, 10.194], [-10.565, 0.067, 10.514], [-12.591, 5.021, 10.511], [-3.463, -0.024, 10.512], [-5.492, 4.927, 10.515], [-2.99, 4.383, 11.182], [-5.003, 9.329, 11.129], [-8.053, -0.402, 11.02], [-10.08, 4.55, 11.012], [-2.0, 2.075, 11.011], [-4.03, 7.028, 11.019], [-5.038, 0.801, 11.043], [-7.067, 5.774, 11.04], [-11.097, -1.64, 11.04], [-13.136, 3.327, 11.042], [-7.133, -2.722, 11.128], [-9.166, 2.209, 11.184], [-11.632, -3.318, 11.738], [-13.658, 1.636, 11.762], [-6.597, 1.64, 11.761], [-8.624, 6.596, 11.736], [-5.533, -0.795, 11.941], [-7.554, 4.159, 11.935], [-12.577, -0.832, 11.934], [-14.61, 4.117, 11.934], [-10.042, -1.421, 12.763], [-12.119, 3.582, 12.768], [-3.041, -1.213, 12.732], [-5.021, 3.751, 12.663], [-13.124, 6.165, 12.73], [-11.058, 1.24, 12.662], [-16.156, 4.953, 12.631], [-14.129, -0.021, 12.748], [-6.051, -2.479, 12.633], [-8.092, 2.491, 12.749], [-4.132, 1.334, 12.772], [-6.161, 6.359, 12.762], [-8.558, 0.757, 13.392], [-10.627, 5.737, 13.274], [-1.554, 0.831, 13.297], [-3.576, 5.841, 13.393], [-2.456, 3.316, 13.612], [-4.53, 8.339, 13.562], [-7.492, -1.704, 13.574], [-9.534, 3.34, 13.618], [-6.811, 2.868, 14.137], [-9.006, 7.702, 14.166], [-12.141, -2.064, 13.991], [-14.124, 2.803, 13.994], [-6.111, 0.483, 14.0], [-8.111, 5.343, 13.987], [-8.982, -0.84, 14.236], [-11.064, 4.191, 14.2], [-2.954, 1.644, 14.201], [-5.001, 6.685, 14.236], [-11.118, -4.383, 14.163], [-12.952, 0.606, 14.136], [-4.252, 2.154, 15.442], [-5.842, 5.381, 15.251], [-10.499, -0.513, 15.256], [-11.637, 2.911, 15.433], [-19.011, 1.824, 16.812], [-22.868, 2.222, 15.647], [-12.994, 4.301, 16.79], [-16.81, 4.68, 15.633], [-20.41, 5.161, 16.794], [-24.285, 5.3, 17.102], [-14.33, 7.661, 16.818], [-18.522, 7.894, 16.866], [-22.093, 8.334, 16.263], [-21.836, -1.286, 16.862], [-16.032, 10.767, 16.261], [-15.662, 1.483, 17.096], [-17.382, 2.594, 19.677], [-21.123, 2.967, 19.483], [-23.386, 0.108, 19.578], [-15.037, 5.366, 19.485], [-18.652, 5.819, 19.577], [-22.281, 6.334, 19.564], [-24.726, 3.306, 19.674], [-16.272, 8.774, 19.504], [-20.047, 9.164, 19.585], [-19.612, -0.328, 19.5], [-26.088, 6.655, 19.584], [-13.505, 2.155, 19.558], [-19.286, 1.746, 22.448], [-22.988, 2.159, 22.448], [-13.235, 4.223, 22.448], [-16.936, 4.636, 22.448], [-20.638, 5.049, 22.448], [-24.34, 5.462, 22.448], [-14.587, 7.526, 22.448], [-18.288, 7.939, 22.448], [-21.99, 8.352, 22.448], [-21.636, -1.144, 22.448], [-15.939, 10.829, 22.448], [-15.584, 1.333, 22.448], [-17.269, 2.572, 25.29], [-20.97, 2.985, 25.29], [-23.32, 0.095, 25.29], [-14.919, 5.462, 25.29], [-18.621, 5.875, 25.29], [-22.322, 6.287, 25.29], [-24.672, 3.398, 25.29], [-16.271, 8.764, 25.29], [-19.973, 9.177, 25.29], [-19.618, -0.318, 25.29], [-26.024, 6.7, 25.29], [-13.567, 2.159, 25.29]]}, "structure_relaxed_by_DFT": {"cell_angstrom": [[-4.056, 9.908, 0.0], [-12.102, -4.954, 0.0], [0.0, 0.0, 30.79]], "elements": ["O", "O", "O", "O", "O", "O", "La", "La", "La", "La", "Al", "Al", "Al", "Al", "O", "O", "O", "O", "O", "O", "O", "O", "O", "O", "O", "O", "La", "La", "La", "La", "Al", "Al", "Al", "Al", "O", "O", "O", "O", "O", "O", "O", "O", "O", "O", "O", "O", "La", "La", "La", "La", "Al", "Al", "Al", "Al", "O", "O", "O", "O", "O", "O", "O", "O", "O", "O", "O", "O", "La", "La", "La", "La", "Al", "Al", "Al", "Al", "O", "O", "O", "O", "O", "O", "O", "O", "O", "O", "O", "O", "La", "La", "La", "La", "Al", "Al", "Al", "Al", "O", "O", "O", "O", "O", "O", "O", "O", "O", "O", "O", "O", "La", "La", "La", "La", "Al", "Al", "Al", "Al", "O", "O", "O", "O", "O", "O", "Y", "Y", "Y", "Y", "Y", "Y", "Y", "Y", "Y", "Y", "Y", "Y", "Y", "Y", "Y", "Y", "Y", "Y", "Y", "Y", "Y", "Y", "Y", "Y", "Y", "Y", "Y", "Y", "Y", "Y", "Y", "Y", "Y", "Y", "Y", "Y", "Y", "Y", "Y", "Y", "Y", "Y", "Y", "Y", "Y", "Y", "Y", "Y"], "positions_angstrom": [[-9.143, -3.412, 5.501], [-11.171, 1.542, 5.501], [-4.887, 3.45, 5.5], [-6.915, 8.405, 5.5], [-2.165, 1.704, 6.619], [-4.193, 6.659, 6.619], [-11.232, 6.929, 6.414], [-9.204, 1.975, 6.414], [-1.154, -0.43, 6.414], [-3.182, 4.524, 6.414], [-4.099, -1.662, 6.667], [-6.127, 3.293, 6.667], [-14.195, 5.744, 6.666], [-12.167, 0.79, 6.666], [-8.427, -0.256, 6.62], [-10.455, 4.698, 6.62], [-12.676, -0.862, 6.94], [-14.704, 4.093, 6.94], [-5.618, -0.837, 6.94], [-7.646, 4.117, 6.94], [-6.52, 1.701, 7.312], [-8.548, 6.655, 7.312], [-11.534, -3.302, 7.31], [-13.562, 1.652, 7.31], [-11.018, 1.032, 8.05], [-13.046, 5.987, 8.05], [-4.028, 1.285, 8.011], [-6.056, 6.24, 8.011], [-10.05, -1.262, 8.011], [-12.078, 3.692, 8.011], [-1.026, 2.49, 7.869], [-3.054, 7.444, 7.869], [-7.066, -0.016, 7.87], [-9.094, 4.938, 7.87], [-3.108, -1.03, 8.05], [-5.136, 3.924, 8.05], [-7.554, -1.738, 8.636], [-9.582, 3.216, 8.636], [-2.582, 3.373, 8.636], [-4.61, 8.328, 8.636], [-1.46, 0.888, 8.992], [-3.488, 5.842, 8.992], [-8.498, 0.82, 8.993], [-10.526, 5.774, 8.993], [-5.961, 0.223, 9.473], [-7.989, 5.178, 9.473], [-11.146, -4.558, 9.594], [-13.174, 0.396, 9.594], [-9.148, 7.82, 9.595], [-7.12, 2.866, 9.595], [-12.11, 6.608, 9.596], [-10.082, 1.654, 9.596], [-2.006, -0.817, 9.596], [-4.034, 4.137, 9.596], [-12.173, -1.861, 9.473], [-14.201, 3.093, 9.473], [-4.518, 2.408, 10.194], [-6.546, 7.362, 10.194], [-9.612, -2.408, 10.194], [-11.64, 2.546, 10.194], [-10.571, 0.072, 10.511], [-12.588, 5.017, 10.491], [-3.462, -0.019, 10.491], [-5.491, 4.922, 10.511], [-2.985, 4.37, 11.169], [-4.97, 9.309, 11.091], [-8.065, -0.414, 11.067], [-10.099, 4.535, 11.053], [-2.024, 2.072, 11.051], [-4.046, 7.026, 11.067], [-5.037, 0.816, 11.06], [-7.066, 5.767, 11.057], [-11.101, -1.635, 11.058], [-13.127, 3.317, 11.06], [-7.123, -2.69, 11.091], [-9.171, 2.223, 11.169], [-11.633, -3.328, 11.701], [-13.687, 1.625, 11.723], [-6.624, 1.63, 11.723], [-8.631, 6.602, 11.701], [-5.509, -0.792, 11.943], [-7.565, 4.161, 11.937], [-12.583, -0.84, 11.937], [-14.59, 4.133, 11.942], [-10.038, -1.423, 12.712], [-12.084, 3.529, 12.711], [-3.056, -1.246, 12.707], [-5.007, 3.779, 12.747], [-13.158, 6.176, 12.707], [-11.027, 1.226, 12.747], [-16.168, 4.962, 12.621], [-14.128, -0.006, 12.739], [-6.052, -2.489, 12.621], [-8.082, 2.483, 12.739], [-4.145, 1.395, 12.711], [-6.159, 6.36, 12.711], [-8.572, 0.743, 13.354], [-10.662, 5.722, 13.188], [-1.594, 0.826, 13.193], [-3.595, 5.844, 13.354], [-2.475, 3.325, 13.599], [-4.53, 8.344, 13.506], [-7.486, -1.696, 13.506], [-9.54, 3.324, 13.6], [-6.824, 2.822, 14.118], [-9.054, 7.622, 14.166], [-12.148, -2.051, 14.025], [-14.104, 2.826, 14.025], [-6.078, 0.481, 14.026], [-8.103, 5.329, 14.025], [-8.983, -0.875, 14.213], [-11.082, 4.209, 14.174], [-2.954, 1.614, 14.174], [-5.023, 6.71, 14.211], [-11.217, -4.352, 14.165], [-12.994, 0.635, 14.118], [-4.298, 2.161, 15.36], [-5.756, 5.282, 15.145], [-10.511, -0.373, 15.145], [-11.658, 2.876, 15.36], [-19.03, 1.83, 16.732], [-22.934, 2.202, 15.626], [-12.941, 4.329, 16.713], [-16.868, 4.643, 15.627], [-20.357, 5.184, 16.718], [-24.343, 5.292, 17.034], [-14.343, 7.655, 16.738], [-18.496, 7.893, 16.813], [-22.062, 8.337, 16.283], [-21.816, -1.255, 16.814], [-16.002, 10.79, 16.282], [-15.712, 1.448, 17.031], [-17.451, 2.611, 19.589], [-21.189, 2.928, 19.356], [-23.42, 0.116, 19.539], [-15.116, 5.352, 19.355], [-18.676, 5.794, 19.542], [-22.31, 6.317, 19.484], [-24.775, 3.246, 19.595], [-16.321, 8.768, 19.405], [-20.133, 9.139, 19.498], [-19.654, -0.351, 19.404], [-26.168, 6.618, 19.498], [-13.54, 2.15, 19.482], [-19.293, 1.745, 22.321], [-22.994, 2.158, 22.321], [-13.242, 4.222, 22.321], [-16.943, 4.635, 22.321], [-20.645, 5.048, 22.321], [-24.346, 5.46, 22.321], [-14.594, 7.525, 22.321], [-18.295, 7.938, 22.321], [-21.997, 8.35, 22.321], [-21.642, -1.145, 22.321], [-15.946, 10.827, 22.321], [-15.591, 1.332, 22.321], [-17.276, 2.57, 25.163], [-20.977, 2.983, 25.163], [-23.327, 0.093, 25.163], [-14.926, 5.46, 25.163], [-18.628, 5.873, 25.163], [-22.329, 6.286, 25.163], [-24.679, 3.396, 25.163], [-16.278, 8.763, 25.163], [-19.98, 9.176, 25.163], [-19.625, -0.319, 25.163], [-26.031, 6.699, 25.163], [-13.574, 2.158, 25.163]]}, "notes_on_the_results": {"warnings": ["The ceramic's top, from which the height is taken, is at its highest O, and 0.22 Å above the bare face's. Of the atoms in its outer 1 Å, 4 of 6 O have risen by 0.13 to 0.22 Å, 4 of 4 Al have risen by 0.19 to 0.23 Å and 4 of 4 La have sunk by 0.22 Å. The rest have kept their heights within 0.1 Å.", "By PET-MAD's energies of known phases, these two would react, by 0.32 eV an atom. This is their contact before any new phase has grown."]}, "run_times": ["search of a film's placings with PET-MAD (168 atoms): 185 s on 16 vCPUs (Intel Xeon).", "r²SCAN+rVV10 relaxation of a slab, 5 runs (48 to 168 atoms): 18 to 3,162 s each on 16 vCPUs (AMD EPYC, Intel Xeon).", "r²SCAN+rVV10 levels of a slab (168 atoms): 126 s on 16 vCPUs (AMD EPYC)."]}